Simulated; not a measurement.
{"property": "adsorption energy", "adsorbate": "H2O", "adsorbate_name": "water", "adsorbate_formula": "H2O", "surface": "Cu(100), with half a layer of Cl in fourfold hollows (c(2×2))", "series": ["Adsorption of the hydrides of C, N, O and F on Cu(100), with half a layer of Cl in fourfold hollows (c(2×2)), changing the element", "Adsorption of OHx on Cu(100), with half a layer of Cl in fourfold hollows (c(2×2)), changing the number of H", "Adsorption of oxidants on Cu(100), with half a layer of Cl in fourfold hollows (c(2×2)), changing the oxidant"], "definition": "The energy of the slab with one adsorbate, less those of the relaxed clean slab and the free adsorbate, so that a negative one means binding. It has no zero-point, thermal or spin–orbit term.", "method": "Plane-wave PAW DFT, with a dipole correction and Gaussian smearing of 0.2 eV, extrapolated to none. r²SCAN+rVV10 relaxed the slabs at a cutoff of 570 eV with a shifted 2×2 mesh, and their energies are single points with a shifted 4×4 mesh. rev-vdW-DF2 and vdW-DF2 each relaxed the lowest structure and its references again, with no search of its own (so a looser form may be lower in it) and with the slab scaled to its own lattice, at 510 eV (570 for vdW-DF2). The free adsorbate is in a box, at Γ with 0.01 eV of smearing. The DFT code's cutoffs are the middle of a smooth edge, and its single points have its search for lower electronic states. The slab's runs have no spin.", "slab": "The slab was cut from the bulk crystal, with 4 atomic layers. The lowest 2 are held at the bulk's places. Its cell has 64 Cu and 8 Cl, and one adsorbate on one side, which is 0.99 per nm².", "search": "The learned potential PET-MAD with D3 and another learned potential proposed poses from 208 starts and 24 further moves. DFT took a few steps in 10 trials, and went on to relax 4. The search was for the whole molecule, and didn't look for its reactions, whose products may lie much lower. Starts were put in contact, so a barrier may lie between the gas and a structure here.", "known_errors": "This sort of face wasn't checked against measurements. On others r²SCAN+rVV10 mostly bound small adsorbates too strongly, with mean errors of 23% for atoms, radicals and CO on bare metals, 31% for other molecules there and 41% on bare conducting compounds. Against the RPA on its own structures, on Cu, Ru, Mo and TiN, r²SCAN+rVV10 bound molecules more strongly by 0.42 eV on average (44%, in 38 cases), and atoms and radicals by 0.45 eV (12%, in 17). rev-vdW-DF2 did so by 21% and 13%. In 70 random cases, two searches that were at least as thorough as this one differed by over 0.05 eV in five (by up to 1.2 eV, or about 50%), and in a sixth only one of them found a minimum with the molecule whole. So a lower structure is missed in a few per cent or more. In 25 cases, 1.3 to 2 times the area moved the energy by 0.02 eV on average (1%), and 0.19 at most. On ten metallic faces two more held layers moved CO's and O's energies by 0.06 eV on average (2%), and by 0.13 at most.", "adsorption_energy_eV": {"r²SCAN+rVV10": -0.17, "rev-vdW-DF2": -0.14, "vdW-DF2": -0.17}, "agreement": "The 3 functionals agree on the sign. They span 0.03 eV, or 18% of r²SCAN+rVV10's value.", "in_r²SCAN+rVV10": {"geometry": {"about": "A bond here is a distance within 0.4 Å of the sum of two covalent radii, or 0.3 Å with H.", "binding": "No atom of it is within bonding distance of the surface, and it has no ordinary hydrogen bond.", "pair_that_comes_nearest_to_a_bond_ang": {"adsorbate H to surface Cl": 2.62}, "height_of_its_lowest_O_over_the_outermost_Cl_ang": 2.28, "its_most_changed_bonds_free_and_adsorbed_ang": {"O–H": [[0.96, 0.962], [0.96, 0.961]]}, "largest_move_in_the_slab_but_for_H_ang": {"Cl": 0.03}, "shortest_distance_to_its_periodic_images_ang": 8.99}, "parts_of_the_energy_eV": {"straining_the_slab": 0.0, "straining_the_adsorbate": 0.0, "joining_the_two_in_those_shapes": -0.17}, "rVV10's_term_within_the_whole_eV": -0.08, "bader_charges_e": {"net_on_the_adsorbate's_atoms": 0.0}, "dipole_of_the_free_adsorbate_debye": 1.84, "work_function_clean_and_covered_eV": [5.36, 5.42], "vibrations": {"about": "Harmonic and unscaled. The slab is fixed. Modes against the surface are rough, and those under 100 cm⁻¹ aren't listed.", "free_per_cm": [3914, 3808, 1639], "adsorbed_per_cm": [3885, 3781, 1634, 177], "change_of_zero_point_energy_on_adsorption_eV": 0.03}, "structure": {"about": "In Å, from the slab's nearest atom, with z along the outward normal.", "cell_ang": [[10.07, 0.0, 0.0], [0.0, 10.07, 0.0], [0.0, 0.0, 24.0]], "adsorbate": ["O 2.65 0.11 2.26", "H 1.73 0.06 1.97", "H 2.87 -0.80 2.48"], "nearest_atoms_of_the_slab": ["Cl 0.00 0.00 0.00", "Cl 2.52 -2.52 -0.01", "Cl 2.52 2.53 -0.03", "Cl 5.06 0.00 -0.04", "Cu 1.26 1.26 -1.67", "Cu 1.26 -1.26 -1.67", "Cu 3.78 1.26 -1.67", "Cu 3.78 -1.26 -1.67", "Cu -1.25 1.26 -1.68", "Cu -1.25 -1.26 -1.68"]}}, "as_the_other_functionals_relaxed_it": {"rev-vdW-DF2": {"lattice_longer_by_percent": 1.3, "distance_from_its_H_to_Cl_ang": 2.62}, "vdW-DF2": {"lattice_longer_by_percent": 5.4, "distance_from_its_H_to_Cl_ang": 2.66}}, "orbital_levels_from_the_vacuum_eV": {"about": "An empty level within 1.2 eV of the vacuum is left out.", "r²SCAN+rVV10": {"free_adsorbate": {"highest_filled": -7.59}}}, "runs_below": "They are those on the slab with its adsorbate, and any that ran out of memory. The references' had like inputs, and are left out with their warnings. The first steps were stopped after six on purpose, which the DFT code can call a failure.", "run_times": ["relaxations with a learned potential, and not DFT (75 atoms): 14 s on one shared H100.", "search for poses with the learned potential PET-MAD-S 1.6.0 and D3 (75 atoms): 901 s on 16 vCPUs (AMD EPYC).", "r²SCAN+rVV10 first steps from several poses in the DFT code, 3 runs (75 atoms): 582 to 1,180 s each on 8 vCPUs (AMD EPYC).", "r²SCAN+rVV10 relaxation, 3 runs (75 atoms): 110 to 471 s each on 8 vCPUs (AMD EPYC).", "r²SCAN+rVV10 forces at displaced structures, for vibrations, in the DFT code (75 atoms): 1,592 s on 8 vCPUs (AMD EPYC).", "r²SCAN+rVV10 single point, 2 runs (75 atoms): 212 to 400 s each on 16 vCPUs (AMD EPYC).", "rev-vdW-DF2 relaxation (75 atoms): 275 s on 8 vCPUs (AMD EPYC).", "rev-vdW-DF2 single point (75 atoms): 122 s on 16 vCPUs (AMD EPYC).", "vdW-DF2 relaxation (75 atoms): 571 s on 8 vCPUs (AMD EPYC).", "vdW-DF2 single point (75 atoms): 105 s on 16 vCPUs (AMD EPYC)."]}